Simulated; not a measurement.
{"formula": "Na2MnFe2(PO4)3", "space_group": "C2/c", "property": "band gap", "method": {"name": "HSE06, without phonons or spin–orbit coupling", "program": "dft", "known_error": "In our tests on 44 magnetic insulators of 3d metals, HSE06 missed the measured gap, mostly an edge of absorption, by 0.7 eV on average, and was usually too wide."}, "notes": ["Whether the gap is direct is judged in the zone of the magnetic cell, which is twice as large as the crystal's primitive cell and folds its bands.", "HSE06 can hold up moments and open a false gap in a compound that is really a metal, as many with one d electron or a mixed valence are.", "The remaining notes are on the crystal's structure and ground state.", "r²SCAN+U can choose the wrong magnetic order, or give one to a crystal that really has none."], "values": {"band_gap_eV": 1.1, "gap_type": "direct", "least_direct_gap_eV": 1.1, "sizes_of_the_largest_moments_within_atomic_spheres_μB": {"Mn": 4.31, "Fe": 3.78}}, "structure": {"cell": {"a": 11.897, "b": 12.506, "c": 6.535, "beta": 114.01}, "sites": [["Na", "4a", 0, 0, 0], ["Na", "4e", 0, 0.4817, 0.25], ["Mn", "4e", 0, 0.7698, 0.25], ["Fe", "8f", 0.221, 0.3374, 0.627], ["P", "4e", 0, 0.2123, 0.25], ["P", "8f", 0.2347, 0.3936, 0.1191], ["O", "8f", 0.0432, 0.2841, 0.4615], ["O", "8f", 0.1011, 0.1373, 0.2478], ["O", "8f", 0.1285, 0.096, 0.8299], ["O", "8f", 0.1636, 0.3359, 0.8921], ["O", "8f", 0.1706, 0.4978, 0.6059], ["O", "8f", 0.2223, 0.326, 0.3085]], "relaxed_in": "r²SCAN+U (U = 1.7 eV on Mn and 2.5 eV on Fe)", "starting_structure": "a calculated one from the Materials Cloud three-dimensional crystals database, as copied in the data set Massive Atomic Diversity"}, "ground_state": {"method": "r²SCAN+U", "program": "dft", "energy_above_hull_meV_per_atom": 0, "band_gap_eV": 0.52, "magnetic_order": "antiferromagnetic"}, "run_times": {"this_property": ["HSE06 single point with band energies (80 atoms, 6 k-points, bands at 3 k-points, spin-polarised): 2.2 min on 32 vCPUs (AMD EPYC)."]}}